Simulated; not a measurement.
{"formula": "Hf3RhO", "space_group": "Cmcm", "property": "electric field gradients and quadrupole couplings", "method": {"name": "r²SCAN", "program": "dft", "known_error": "In our tests on 74 crystals, 83 quadrupole couplings of various elements lay typically 10% from the measured ones, and within 25% four times in five, though small ones can be far off."}, "notes": ["The gradients are for atoms at rest. Vzz is the tensor's principal value of largest size. A coupling is the size of eQVzz/h, for the isotope's tabulated quadrupole moment Q (Stone, IAEA, INDC(NDS)-0833, 2021). A site's number counts its element's sites in the structure's order.", "Spin–orbit coupling is left out, which can move the gradients at and beside Hf. In our tests it moved some heavy elements' by next to nothing, and Bi's in Bi₂Se₃ by over half."], "caution": "Some of these results are doubtful; see the notes after them.", "structure": {"cell": {"a": 3.312, "b": 11.107, "c": 8.822}, "sites": [["Hf", "4c", 0, 0.0565, 0.25], ["Hf", "8f", 0, 0.3639, 0.059], ["Rh", "4c", 0, 0.7516, 0.25], ["O", "4a", 0, 0, 0]], "relaxed_in": "r²SCAN", "starting_structure": "a calculated one from the Alexandria database"}, "values": {"sites": {"Hf1": {"Vzz_1e21_V_per_m2": 18.0, "asymmetry": 0.92, "isotope": "177Hf", "quadrupole_coupling_size_MHz": 1467, "highest_NQR_line_MHz": 285}, "Hf2": {"Vzz_1e21_V_per_m2": -10.1, "asymmetry": 0.68, "isotope": "177Hf", "quadrupole_coupling_size_MHz": 824, "highest_NQR_line_MHz": 168}, "Rh": {"Vzz_1e21_V_per_m2": 13.1, "asymmetry": 0.46}, "O": {"Vzz_1e21_V_per_m2": -1.28, "asymmetry": 0.55, "Vzz_axis": "at 80° to its shortest bond (to Hf)", "isotope": "17O", "quadrupole_coupling_size_MHz": 0.79, "highest_NQR_line_MHz": 0.225}}}, "ground_state": {"method": "r²SCAN", "program": "dft", "energy_above_hull_meV_per_atom": 24, "magnetic_order": "none"}, "notes_on_the_results": {"notes": ["By Löwdin's projections, O's p orbital along the axis of Vzz holds 1.65 electrons, and the two across it 1.63 each on average. These counts move charge from anions to cations, so they compare only between sites with like neighbours, and to about 0.03 electron. In our tests an imbalance of under 0.2 electron followed the gradient poorly.", "At Hf1, Hf2 and Rh, a coarser mesh of k-points may change the gradient by up to a quarter, or by 0.04 × 10²¹ V/m² where it is small.", "Where the asymmetry is near 1, Vzz's sign and axis say little."]}, "run_times": {"this_property": ["r²SCAN single point with electric field gradients, 2 runs (10 atoms): 37 s (1,176 k-points) and 58 s (2,430 k-points) on 16 vCPUs (Intel Xeon).", "r²SCAN single point (10 atoms, 600 k-points): 83 s on 4 vCPUs (Intel Xeon).", "Together these used 31 vCPU-minutes."]}}